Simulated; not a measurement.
{"formula": "CoRhPt", "space_group": "I4mm", "property": "band gap", "method": {"name": "HSE06, without phonons or spin–orbit coupling", "program": "dft", "known_error": "In our tests HSE06 closed several narrow gaps, of up to 0.3 eV, and an optical one of 0.75 eV. A zero can also be false where the real crystal has a lower symmetry."}, "notes": ["The remaining notes are on the crystal's structure and ground state.", "r²SCAN puts the magnetic metals Cr, Fe and Co too low in energy beside many of their compounds, so one that has been made can seem unstable, most of all where that element is among its competing phases.", "The magnetic orders were compared without spin–orbit coupling, which is strong on Rh, and can change which is lowest.", "r²SCAN can give a metal moments that are too large, or that the real one lacks, and can choose the wrong order."], "values": {"band_gap_eV": 0.0}, "structure": {"cell": {"a": 2.705, "c": 11.132}, "sites": [["Co", "2a", 0, 0, 0], ["Rh", "2a", 0, 0, 0.3479], ["Pt", "2a", 0, 0, 0.6635]], "relaxed_in": "r²SCAN", "starting_structure": "a calculated one from the Alexandria database"}, "ground_state": {"method": "r²SCAN", "program": "dft", "energy_above_hull_meV_per_atom": 21, "band_gap_eV": 0.0, "band_gap_with_spin_orbit_eV": 0.0, "magnetic_order": "ferromagnetic"}, "notes_on_the_results": {"notes": ["Neither spin has a gap at the Fermi level in HSE06."]}, "run_times": {"this_property": ["HSE06 single point with band energies (3 atoms, 512 k-points, bands at 7 k-points, spin-polarised): 25 s on 16 vCPUs (AMD EPYC).", "HSE06 single point (3 atoms, 512 k-points, spin-polarised): 21 s on 16 vCPUs (AMD EPYC).", "Together these used 12 vCPU-minutes."]}}